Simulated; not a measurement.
{"case": "B in place of Si at the interface of SiO₂ on Si(111), graded model", "method": "The results below are calculated by density functional theory, and not measured. Each follows the name of its functional. The learned potential PET-MAD relaxed 266 starting structures. From its lowest and displacements of the best, r²SCAN in our DFT code (PAW, 500 eV, Gaussian smearing of 0.1 eV) relaxed 27 to 0.02 eV/Å on a shifted 3×3 k-mesh, and gave the listed sites' values on 6×6. The slab has a dipole correction. Its two ends are held, at the distance that PET-MAD's relaxation or else the clean cell gave, unless r²SCAN's stress across it was over 0.3 GPa and so reset that. HSE06, also in our DFT code, ran on the whole cell at r²SCAN's structures. Its value is its difference from r²SCAN on 3×3, added to r²SCAN's. Taking that on 2×2 instead moves the energies and shifts that are given by up to 0.03 eV. For the lower density, only each region's lowest site, and any undistorted rival of a distorted one, were relaxed again by r²SCAN in a wider cell, with spin where they had it and values on 3×3. The meshes leave a change of under about 0.03 eV between the densities unresolved. A site has spin only where a moment is given. Nothing has spin–orbit coupling.", "check_against_measurements": "This method failed its check against measurements: at Si/SiO₂, r²SCAN missed six segregation energies from silicon's interior by 0.46 eV (root mean square), binding all five donors and acceptors 0.4 to 0.5 eV too weakly, and HSE06 did no better. Four energies that involve the oxide's interior put the dopant 2.5 to 4.6 eV too high there, and five potential steps missed measured changes in the band offset, mostly at unknown densities of dopant, by 1.06 eV, against 0.64 eV for guessing no change. No measurement tested the offsets themselves, which site is lowest, or any interface but SiO₂ on Si and on SiC.", "numerical_checks": "In 13 cases at insulators, r²SCAN single points in VASP came within 0.06 eV of our DFT code's for one segregation energy each and any shift, and a finer k-mesh moved those by up to 0.03 eV. A longer search found one lower site for that energy, of N by 0.18 eV, and a form of Se in Si that only a dense sheet can take.", "limits": "This is one ordered interface at 0 K, with one dopant atom in each cell. It has no steps, dislocations, vacancies, clusters or second phases, which can dominate a real sample, and nothing tests whether so much of the dopant would dissolve.", "interface": "Calculated figures here are r²SCAN's, unless another method is named. The slab has 31 Å of Si(111), at r²SCAN's lattice constant (a = 5.444 Å), under 14 Å of SiO₂. The oxide is one small network of SiO₄ tetrahedra, of about 2.1 g/cm³ on average, which stands in for the glass but repeats with the cell. The middle of its widest cage is about 3.1 Å from the nearest atom. No bond dangles, and hydrogen closes both outer faces. The cell has four Si atoms that bond both to O and to the semiconductor, with which they are counted. They lie over 2.3 Å of height, and of them two have one O neighbour and two have three O neighbours. One O atom bridges two of them. It is from 256 networks that were annealed by switching bonds under a model of springs. Of the denser ones with this bonding, the learned potential PET-MAD picked and annealed four of low energy, and r²SCAN's energies chose among those. A real interface has many local structures, and this is only one. It was relaxed in r²SCAN with its top free, and its outer atoms at both ends are held from then on. Two dozen coolings of 3 ps with PET-MAD, which began at 700 to 1900 K, all returned to it.", "definitions": "The segregation energy is that of the cell with B on the lowest site found at the interface, less that with it on the lowest found in one side's interior, both in place of Si. It is negative where the dopant prefers the interface, which reaches from about 3.8 Å under the boundary to 3.1 Å over it. The boundary is the height at which Si, below, meets SiO₂. The energies in sites count from that lowest site at the interface. Every cell is neutral and has one dopant, so in an interior too the dopants form a sheet. Its carriers can pass to the other side, 1 to 2 nm away, so that reference isn't a bulk crystal's at a set Fermi level. The shift, or potential step, is the rise that the dopant gives to the bands of SiO₂ against those of Si, from the electrostatic potential at each side's deep atoms. B was also tried in place of O or as an interstitial, with DFT only where the potential put that near the lowest. Sites that replace different atoms are compared at the chemical potentials that the crystals Si and SiO₂ set, which is the oxygen-poor limit, with silica or germania in the quartz form.", "warnings": ["Some of these results are doubtful; see the notes after them."], "dopant_density_in_1e14_per_cm2": 1.95, "segregation_energy_eV": {"from the interior of Si": {"r2SCAN": -0.12, "HSE06": -0.11}, "from the interior of SiO₂": {"r2SCAN": null, "HSE06": null}}, "potential_step_eV": {"r2SCAN": 0.5, "HSE06": 0.46}, "lowest_site_at_the_interface": {"relaxed_in": "r2SCAN", "place": "the third atomic layer of Si", "sort": "in place of Si", "height_over_the_boundary_A": -2.6, "neighbours": "4 Si at 2.06 to 2.12 Å", "replaces_atom": 6}, "partition_energy_eV": {"inside SiO₂ less inside Si": {"r2SCAN": null, "HSE06": null}}, "at_a_lower_density_in_r2SCAN": {"dopant_density_in_1e14_per_cm2": 0.49, "segregation_energy_eV": {"from the interior of Si": -0.13, "from the interior of SiO₂": null}, "potential_step_eV": 0.2, "neighbours_at_the_interface": "4 Si at 2.07 to 2.08 Å"}, "sites": [{"relaxed_in": "r2SCAN", "place": "the interior of Si", "sort": "in place of Si", "height_over_the_boundary_A": -14.4, "neighbours": "4 Si at 2.07 to 2.13 Å", "replaces_atom": 33, "counts_as_the_interface": false, "energy_eV": {"r2SCAN": 0.12, "HSE06": 0.11}}, {"relaxed_in": "r2SCAN", "place": "the sixth atomic layer of Si", "sort": "in place of Si", "height_over_the_boundary_A": -8.1, "neighbours": "4 Si at 2.06 to 2.12 Å", "replaces_atom": 19, "counts_as_the_interface": false, "energy_eV": {"r2SCAN": 0.09}, "raises_the_upper_ends_levels_against_the_lowers_by_eV": {"r2SCAN": 0.14}}, {"relaxed_in": "r2SCAN", "place": "the third atomic layer of Si", "sort": "in place of Si", "height_over_the_boundary_A": -2.6, "neighbours": "4 Si at 2.06 to 2.13 Å", "replaces_atom": 8, "counts_as_the_interface": true, "energy_eV": {"r2SCAN": 0.11}, "potential_step_eV": {"r2SCAN": 0.52}}, {"relaxed_in": "r2SCAN", "place": "the third atomic layer of Si", "sort": "in place of Si", "height_over_the_boundary_A": -2.6, "neighbours": "4 Si at 2.06 to 2.12 Å", "replaces_atom": 6, "counts_as_the_interface": true, "energy_eV": {"r2SCAN": 0.0, "HSE06": 0.0}, "potential_step_eV": {"r2SCAN": 0.5, "HSE06": 0.46}}, {"relaxed_in": "r2SCAN", "place": "the third atomic layer of Si", "sort": "in place of Si", "height_over_the_boundary_A": -2.6, "neighbours": "4 Si at 2.08 to 2.16 Å", "replaces_atom": 7, "counts_as_the_interface": true, "energy_eV": {"r2SCAN": 0.2}, "potential_step_eV": {"r2SCAN": 0.56}}, {"relaxed_in": "r2SCAN", "place": "the second atomic layer of Si", "sort": "in place of Si", "height_over_the_boundary_A": -1.8, "neighbours": "4 Si at 2.04 to 2.15 Å", "replaces_atom": 1, "counts_as_the_interface": true, "energy_eV": {"r2SCAN": 0.1, "HSE06": 0.1}, "potential_step_eV": {"r2SCAN": 0.72, "HSE06": 0.68}}, {"relaxed_in": "r2SCAN", "place": "the first atomic layer of Si", "sort": "in place of Si", "height_over_the_boundary_A": -1.8, "neighbours": "1 O at 1.40 Å and 2 Si at 2.16 to 2.22 Å", "replaces_atom": 87, "counts_as_the_interface": true, "energy_eV": {"r2SCAN": 0.53}, "potential_step_eV": {"r2SCAN": 0.41}}, {"relaxed_in": "r2SCAN", "place": "the interior of SiO₂", "sort": "in place of O", "height_over_the_boundary_A": 6.4, "neighbours": "1 O at 1.57 Å and 2 Si at 1.90 to 1.96 Å", "replaces_atom": 131, "moved_off_that_site_A": 0.8, "moment_muB": {"r2SCAN": 0.9}, "counts_as_the_interface": false, "energy_eV": {"r2SCAN": 2.43}, "raises_the_upper_ends_levels_against_the_lowers_by_eV": {"r2SCAN": 0.36}}, {"relaxed_in": "r2SCAN", "place": "the interior of SiO₂", "sort": "in place of Si", "height_over_the_boundary_A": 6.4, "neighbours": "4 O at 1.43 to 1.49 Å", "replaces_atom": 89, "moment_muB": {"r2SCAN": 0.7}, "counts_as_the_interface": false, "energy_eV": {"r2SCAN": 2.64}, "raises_the_upper_ends_levels_against_the_lowers_by_eV": {"r2SCAN": 2.1}}], "change_in_an_electrons_potential_energy": {"about": "In r²SCAN, with the dopant on that lowest site: the median over the other atoms in slices of 4 Å, against the deep atoms of Si.", "height_over_the_boundary_A": [-31, -26, -22, -18, -14, -9, -5, -2, 2, 6, 9, 13], "eV": [-0.02, -0.01, 0.0, 0.02, 0.05, 0.14, 0.25, 0.32, 0.5, 0.5, 0.5, 0.5]}, "why_null": ["For r²SCAN's segregation energy from SiO₂, HSE06's segregation energy from SiO₂, r²SCAN's partition energy, HSE06's partition energy and the lower density's energy from SiO₂: inside SiO₂ the dopant trades charge with Si, so that its energy there is largely that of charging the slab, and depends on its depth."], "structures": {"about": "Cartesian positions in Å, both relaxed in r²SCAN. The doped one has the lowest site at the interface, and began from PET-MAD's relaxed structure. Atoms count from 1.", "cell": [[7.6995, 0.0, 0.0], [-3.8497, 6.668, 0.0], [0.0, 0.0, 60.2176]], "boundary_z": 38.9, "held_atoms": [73, 74, 75, 76, 77, 78, 79, 80, 81, 82, 83, 84, 88, 96, 98, 102, 103, 104, 105, 108, 119, 133, 134, 135], "clean": ["Si 3.789 2.244 37.041", "Si -1.295 5.736 52.048", "Si -1.685 6.192 42.658", "Si 0.857 3.783 44.767", "Si 0.052 4.453 36.279", "Si 3.838 4.460 36.265", "Si 5.787 1.191 36.308", "Si 1.938 1.031 36.270", "Si 0.026 4.449 33.906", "Si 3.858 4.452 33.897", "Si 5.790 1.135 33.926", "Si 1.940 1.076 33.901", "Si 3.856 2.221 33.125", "Si 1.939 5.578 33.122", "Si -1.907 5.536 33.100", "Si 0.024 2.221 33.125", "Si 3.861 2.222 30.768", "Si 1.938 5.566 30.765", "Si -1.909 5.547 30.750", "Si 0.017 2.223 30.769", "Si 0.015 0.002 29.978", "Si 1.938 3.340 29.984", "Si -1.912 3.325 29.975", "Si 3.861 0.002 29.975", "Si 0.012 0.001 27.621", "Si 1.936 3.336 27.625", "Si -1.913 3.329 27.619", "Si 3.861 0.001 27.619", "Si 0.010 4.445 26.836", "Si 3.861 4.446 26.837", "Si 5.786 1.109 26.831", "Si 1.935 1.114 26.836", "Si 0.009 4.445 24.479", "Si 3.859 4.445 24.479", "Si 5.784 1.110 24.475", "Si 1.934 1.113 24.479", "Si 3.859 2.223 23.692", "Si 1.934 5.556 23.692", "Si -1.916 5.558 23.694", "Si 0.009 2.223 23.692", "Si 3.858 2.223 21.335", "Si 1.933 5.556 21.335", "Si -1.917 5.557 21.336", "Si 0.008 2.223 21.335", "Si 0.007 0.001 20.550", "Si 1.932 3.334 20.549", "Si -1.918 3.335 20.550", "Si 3.857 0.001 20.550", "Si 0.006 0.000 18.193", "Si 1.931 3.334 18.192", "Si -1.919 3.335 18.193", "Si 3.855 0.001 18.193", "Si 0.005 4.446 17.407", "Si 3.855 4.446 17.407", "Si 5.780 1.112 17.407", "Si 1.930 1.112 17.407", "Si 0.004 4.446 15.050", "Si 3.853 4.446 15.050", "Si 5.778 1.112 15.050", "Si 1.928 1.112 15.050", "Si 3.853 2.223 14.264", "Si 1.928 5.557 14.264", "Si -1.922 5.557 14.264", "Si 0.003 2.223 14.264", "Si 3.851 2.223 11.908", "Si 1.926 5.557 11.908", "Si -1.923 5.557 11.908", "Si 0.001 2.223 11.908", "Si -3.849 6.669 11.122", "Si 1.926 3.335 11.122", "Si -1.924 3.335 11.122", "Si 0.001 6.669 11.122", "Si 0.000 0.000 8.771", "Si 1.925 3.334 8.771", "Si -1.925 3.334 8.771", "Si 3.850 0.000 8.771", "Si 0.000 4.445 7.985", "Si 3.850 4.445 7.985", "Si 5.775 1.111 7.985", "Si 1.925 1.111 7.985", "H 0.000 4.445 6.500", "H 3.850 4.445 6.500", "H 5.775 1.111 6.500", "H 1.925 1.111 6.500", "Si -1.904 5.469 37.110", "Si 3.105 3.646 46.582", "Si 1.947 5.629 37.051", "Si 0.080 0.818 52.317", "Si -2.746 5.653 45.387", "Si -0.093 1.109 43.765", "Si 3.566 2.228 39.372", "Si 1.337 6.177 42.765", "Si 0.084 2.233 37.060", "Si -0.803 4.765 47.230", "Si 5.786 0.023 39.936", "Si 1.693 5.577 51.479", "Si 1.680 5.871 48.412", "Si 5.804 2.817 51.201", "Si 5.242 2.240 48.218", "Si 0.310 2.206 39.399", "Si -1.910 4.358 40.043", "H 4.906 2.483 52.315", "H 0.330 1.313 53.677", "H -1.383 5.410 53.483", "H 1.671 4.153 51.835", "O -0.533 3.471 40.025", "O -1.376 3.331 47.708", "O 0.215 6.229 51.703", "O 5.087 2.383 49.819", "O 5.704 0.724 47.874", "O -1.918 5.229 41.394", "O 1.965 5.642 38.703", "O 1.986 2.980 45.621", "O 3.679 0.086 42.663", "O 2.537 4.843 47.514", "O -1.851 5.404 44.061", "O 4.409 3.483 40.011", "O 1.441 4.862 43.708", "O 2.789 6.329 52.411", "O 1.941 2.199 39.789", "O 1.048 0.706 42.669", "O 3.819 2.529 47.499", "O 0.120 5.420 48.374", "O 1.867 5.801 41.282", "O -1.902 5.364 38.763", "O -1.954 5.821 46.794", "O -0.049 2.699 43.995", "O 4.413 0.911 39.868", "O 6.118 0.715 43.301", "O 4.131 4.284 45.526", "O 0.046 4.585 45.885", "O 2.169 5.783 49.944", "O -0.477 2.026 51.377", "O -1.619 4.412 51.168", "O 1.471 0.231 51.704", "O 7.172 0.895 39.934", "O 0.210 0.306 45.146"], "doped": ["Si 3.800 2.464 37.066", "Si -1.295 5.736 52.049", "Si -1.693 6.207 42.662", "Si 0.842 3.792 44.770", "Si 0.054 4.468 36.388", "B 3.849 4.462 36.355", "Si 5.772 1.169 36.415", "Si 1.973 1.032 36.389", "Si 0.034 4.448 34.044", "Si 3.865 4.448 34.292", "Si 5.793 1.132 34.060", "Si 1.954 1.070 34.042", "Si 3.860 2.267 33.301", "Si 1.988 5.553 33.295", "Si -1.944 5.509 33.277", "Si 0.033 2.216 33.256", "Si 3.868 2.236 30.947", "Si 1.961 5.553 30.942", "Si -1.917 5.536 30.929", "Si 0.025 2.218 30.910", "Si 0.024 -0.006 30.126", "Si 1.949 3.337 30.133", "Si -1.906 3.323 30.126", "Si 3.869 -0.001 30.176", "Si 0.021 -0.005 27.775", "Si 1.946 3.333 27.779", "Si -1.906 3.326 27.775", "Si 3.869 -0.003 27.809", "Si 0.019 4.446 27.003", "Si 3.870 4.441 26.990", "Si 5.790 1.102 26.998", "Si 1.949 1.107 27.002", "Si 0.017 4.444 24.645", "Si 3.867 4.441 24.635", "Si 5.789 1.104 24.641", "Si 1.945 1.107 24.644", "Si 3.867 2.218 23.853", "Si 1.941 5.552 23.853", "Si -1.907 5.554 23.854", "Si 0.017 2.219 23.863", "Si 3.864 2.219 21.497", "Si 1.938 5.553 21.497", "Si -1.910 5.554 21.498", "Si 0.014 2.219 21.504", "Si 0.013 -0.002 20.715", "Si 1.938 3.330 20.713", "Si -1.911 3.330 20.714", "Si 3.863 -0.003 20.711", "Si 0.010 -0.002 18.358", "Si 1.935 3.331 18.357", "Si -1.914 3.331 18.357", "Si 3.860 -0.002 18.355", "Si 0.010 4.443 17.570", "Si 3.860 4.443 17.572", "Si 5.785 1.109 17.571", "Si 1.935 1.109 17.570", "Si 0.007 4.444 15.214", "Si 3.857 4.444 15.215", "Si 5.782 1.110 15.214", "Si 1.932 1.110 15.214", "Si 3.856 2.222 14.429", "Si 1.931 5.555 14.429", "Si -1.919 5.555 14.429", "Si 0.006 2.221 14.428", "Si 3.853 2.222 12.073", "Si 1.928 5.556 12.073", "Si -1.921 5.556 12.073", "Si 0.003 2.222 12.072", "Si -3.847 6.668 11.287", "Si 1.928 3.334 11.287", "Si -1.922 3.334 11.287", "Si 0.003 6.668 11.287", "Si 0.000 0.000 8.936", "Si 1.925 3.334 8.936", "Si -1.925 3.334 8.936", "Si 3.850 0.000 8.936", "Si 0.000 4.445 8.150", "Si 3.850 4.445 8.150", "Si 5.775 1.111 8.150", "Si 1.925 1.111 8.150", "H 0.000 4.445 6.665", "H 3.850 4.445 6.665", "H 5.775 1.111 6.665", "H 1.925 1.111 6.665", "Si -2.104 5.352 37.128", "Si 3.098 3.656 46.579", "Si 2.162 5.499 37.074", "Si 0.080 0.818 52.317", "Si -2.753 5.666 45.392", "Si -0.105 1.117 43.766", "Si 3.580 2.194 39.392", "Si 1.324 6.184 42.760", "Si 0.085 2.226 37.127", "Si -0.816 4.775 47.237", "Si 5.809 -0.025 39.919", "Si 1.693 5.577 51.479", "Si 1.672 5.878 48.413", "Si 5.804 2.817 51.201", "Si 5.230 2.248 48.221", "Si 0.321 2.195 39.458", "Si -1.927 4.295 40.105", "H 4.906 2.483 52.315", "H 0.330 1.313 53.677", "H -1.383 5.410 53.483", "H 1.671 4.153 51.835", "O -0.504 3.476 40.080", "O -1.391 3.343 47.716", "O 0.215 6.229 51.703", "O 5.079 2.385 49.823", "O 5.693 0.732 47.875", "O -1.930 5.235 41.407", "O 2.136 5.559 38.726", "O 1.979 2.991 45.617", "O 3.670 0.106 42.648", "O 2.529 4.854 47.509", "O -1.848 5.427 44.071", "O 4.446 3.346 40.179", "O 1.419 4.878 43.715", "O 2.789 6.329 52.411", "O 1.955 2.147 39.832", "O 1.040 0.719 42.673", "O 3.807 2.538 47.500", "O 0.112 5.428 48.379", "O 1.848 5.786 41.283", "O -2.035 5.225 38.774", "O -1.964 5.835 46.802", "O -0.064 2.708 43.999", "O 4.407 0.807 39.733", "O 6.110 0.720 43.290", "O 4.130 4.292 45.527", "O 0.031 4.587 45.893", "O 2.166 5.785 49.943", "O -0.477 2.026 51.377", "O -1.619 4.412 51.168", "O 1.471 0.231 51.704", "O 7.158 0.898 39.982", "O 0.194 0.313 45.147"]}, "notes_on_the_results": {"warnings": ["In r²SCAN a site in the second atomic layer of Si is only 0.10 eV over the interface's lowest and gives a shift of +0.72 eV, so the shift hangs on which is taken.", "The doped cell has a partly filled band. So its step includes the band bending in Si by any carriers that balance the dopant's charge, and isn't a change in the band offset."]}, "run_times": ["r²SCAN relaxation in our DFT code, 35 runs (137 to 138 atoms): 70 to 1,295 s each on 16 vCPUs (AMD EPYC).", "search of the dopant's sites with the learned potential PET-MAD (137 atoms): 852 s on 16 vCPUs (AMD EPYC).", "r²SCAN single point in our DFT code, 26 runs (2 to 137 atoms): 4 to 757 s each on 16 vCPUs (AMD EPYC).", "run in our DFT code that needed a larger machine (137 atoms): 513 s on 16 vCPUs (AMD EPYC).", "r²SCAN single point in our DFT code (137 atoms): 488 s on 60 vCPUs (Intel Xeon).", "HSE06 single point in our DFT code, 8 runs (137 atoms): 82 to 179 s each on 16 vCPUs (AMD EPYC).", "r²SCAN relaxation in our DFT code, 3 runs (548 atoms): 217 to 752 s each on 32 vCPUs (AMD EPYC).", "r²SCAN single point in our DFT code, 3 runs (548 atoms): 180 to 580 s each on 32 vCPUs (AMD EPYC).", "r²SCAN band edges of a bulk crystal in our DFT code, 2 runs (2 atoms): 4 to 5 s each on 16 vCPUs (AMD EPYC).", "HSE06 band edges of a bulk crystal in our DFT code (2 atoms): 6 s on 16 vCPUs (AMD EPYC)."]}